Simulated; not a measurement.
{"formula": "Sr2Pd4Zn3Ga", "space_group": "P-4m2", "property": "plasma frequency and Fermi velocity", "method": {"name": "r²SCAN", "program": "The DFT code and BoltzTraP2 26.3.1", "known_error": "In our tests on 28 metals, its plasma frequencies missed the measured ones by 13% in the median and were mostly too high, most of all in the magnets Fe and FeSn, at 1.7 and 2.6 times the measured."}, "notes": ["BoltzTraP2 interpolated the bands from 660 irreducible k-points. The sums over the Fermi surface are at 300 K, without spin–orbit coupling. The plasma frequency is Drude's, unscreened. All electrons are taken to have one mean free path λ, which isn't calculated. Correlations that make electrons heavier are left out."], "values": {"plasma_frequency_eV": 4.3, "rms_fermi_velocity_1e5_m_per_s": 5.67, "resistivity_times_mean_free_path_1e-16_ohm_m2": 17.0, "lowest_plasma_frequency_eV": 3.32, "highest_plasma_frequency_eV": 4.72, "resistivity_times_mean_free_path_along_best_axis_1e-16_ohm_m2": 14.3, "resistivity_times_mean_free_path_along_worst_axis_1e-16_ohm_m2": 26.9}, "structure": {"cell": {"a": 4.356, "c": 10.369}, "sites": [["Sr", "2g", 0, 0.5, 0.2435], ["Pd", "1a", 0, 0, 0], ["Pd", "1b", 0.5, 0.5, 0], ["Pd", "2g", 0, 0.5, 0.626], ["Zn", "1c", 0.5, 0.5, 0.5], ["Zn", "2g", 0, 0.5, 0.872], ["Ga", "1d", 0, 0, 0.5]], "relaxed_in": "r²SCAN", "starting_structure": "a calculated one from the Alexandria database"}, "ground_state": {"method": "r²SCAN", "program": "dft", "energy_above_hull_meV_per_atom": 26, "magnetic_order": "none"}, "notes_on_the_results": {"notes": ["The plasma frequency is 4.72 eV in the ab plane and 3.32 along c, with a root mean square of 4.30. On their own k-mesh, these sums have 0.43 states per eV and atom at the Fermi level.", "The resistivity times λ is 14.3 × 10⁻¹⁶ Ω m² in the ab plane and 26.9 along c, with a harmonic mean of 17.0."]}, "run_times": {"this_property": ["r²SCAN single point with band energies (10 atoms, 256 k-points, bands at 50 k-points): 25 s on 4 vCPUs (AMD EPYC).", "r²SCAN single point with band energies, 6 runs (10 atoms, 256 k-points): from 14 s (bands at 115 k-points) to 45 s (bands at 320 k-points) on 16 vCPUs (AMD EPYC), summing to 2.8 min.", "BoltzTraP2, band interpolation and Boltzmann transport, 4 runs (10 atoms): from 7 s (8 bands, 50 irreducible k-points) to 8 s (9 bands, 660 irreducible k-points) on 4 vCPUs (AMD EPYC), summing to 29 s.", "Together these used 48 vCPU-minutes."]}}